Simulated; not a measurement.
{"property": "capture of carriers at a defect's level", "host": "wurtzite AlN", "formula": "AlN", "space_group": "P6_3mc", "defect": "Li on a site of Al next to O on a site of N", "symbol": "Li_Al–O_N", "level": "(0/-1)", "series": ["Capture at the levels of Li_Al–O_N in wurtzite AlN", "Capture at the (0/-1) level of Li_Al in wurtzite AlN, alone and with a neighbouring defect", "Capture at the (0/-1) level of O_N in wurtzite AlN, alone and with a neighbouring defect"], "method": "Every value is calculated by DFT, and not measured, in our plane-wave PAW DFT code. Each is under its method's name: the screened hybrid HSE06; DD-r²SCAN, which is r²SCAN with a share of 1/ε∞ = 0.236 of unscreened exact exchange; the middle-range hybrid HISS; or plain r²SCAN, whose gap is too narrow. The cell has 160 sites, on r²SCAN's lattice, with one mean-value k-point and smooth cutoffs centred on 510 eV (HSE06 and HISS) and 540 eV (DD-r²SCAN and r²SCAN). Each charge's start came from a search of many sites, shapes and spins in r²SCAN and HSE06, on an earlier build. HSE06 relaxed those starts. To find two states that a downhill path joins, one charge's structure is then given the other charge and relaxed. Each method relaxed both states at those spins, and followed each along the line through the minima, with closed shells kept unpolarised. Lower electronic states were searched for at both minima's structures, and not at the other points. The points take a looser SCF tolerance than the default, which moved a test's energy by under 0.2 meV. Where the carrier leaves its orbital on the defect, the difference of the two curves is extended as a straight line. Levels have Kumagai and Oba's correction (Phys. Rev. B 89, 195205), and count from that method's own band edges. The ions beyond the cell are added, as a second vibration that a point charge displaces, to the relaxation energies, Huang–Rhys factors, light, barriers and cross-sections. Cross-sections follow Alkauskas, Yan and Van de Walle (Phys. Rev. B 90, 075202), on each method's anharmonic curves. All take HSE06's electron–phonon coupling with the bands within 26 meV of the edge, uncorrected for the cell's charge, and a point charge's Sommerfeld factor at HSE06's harmonic mean mass. That analysis is by our own code. There is no spin–orbit coupling, dispersion term, vibrational entropy or narrowing of the gap by vibrations.", "lab_check": {"result": "This kind missed most of the marks that were set before it was compared with measurements. Only its levels passed. The figures are HSE06's, mostly for Si, Ge and GaN, and no gate oxide or silicon nitride was checked.", "levels": "Passed in HSE06 and DD-r²SCAN, and missed in the other two. 55 of 57 were found, and missed by 0.13 eV on average (10% of the gap), and by up to 0.67. DD-r²SCAN's missed by 0.13, HISS's by 0.18 and r²SCAN's by 0.28. Differences within a host missed by 0.14 eV, which is 90% of their mean size, though those over 0.2 eV had the right sign in 93% of pairs. The only three in oxides (Ga₂O₃ and ZnO) were all about 0.4 eV too shallow (34 to 71% of their depth). HSE06's gaps of GaN and AlN are 8% too narrow, and the other hybrids' 5 to 16% too wide. Oxides' gaps may be further off.", "relaxation_energies": "Missed. 20 were too large by 0.17 eV on average (53% of the measured mean), as an offset and not a factor, and the other hybrids' were larger still. In GaN about 0.07 eV of that comes from how the measured ones are defined. Changes within a host were good to 28%, and those over 0.1 eV had the right sign in 96% of pairs. Ten phonon energies were 37% too low, largely as they leave out the ions beyond the cell.", "light": "Missed. All 16 energies were too low, by 0.45 eV on average (17%; DD-r²SCAN's missed by 12% and HISS's by 11%) and by up to 1.3 in ZnO, though changes over 0.2 eV within a host all had the right sign. Ten widths in GaN were within 11% on average, but their order was unreliable.", "cross_sections": "Missed badly. 30 of 44 got a value. The 16 that release under three times their relaxation energy were off by a median factor of 10, and by up to 10⁵. The other 14 were off by a median factor of about 6,000, and by up to 10¹⁰ or more, nearly all too low, as were all 7 at attractive centres.", "barriers": "Missed. The cross-sections' own had a value for only 11, which missed by 0.02 eV on average, or as much as their size. Of the 16 classical barriers on the curves, 8 were under 0.1 eV, and the rest were 0.12 to 2.3 eV. So a high barrier or a small cross-section here doesn't show that the real capture is slow."}, "known_error": "A random sample, of 69 levels of 25 defects, was repeated in HSE06 in a cell about twice as large, at one k-point. In gaps over 2 eV the levels moved by 0.3% of the gap on average, the relaxation energies by 1.5% of their mean and the barriers by 5% of theirs. In narrower gaps those were 1.3%, 7% and 27%, the last mostly in a few cases. Cross-sections typically moved under twofold, but at worst by over 10⁵ (in Ge). By the later, fuller set of those repeats, about one in nine distances between the minima, and one in seven Huang–Rhys factors, moved by 10% or more. Searching 26 crossings in all coordinates changed their barriers by about 20% of their mean, and lowered 5 by over 0.1 eV. In a small cell, VASP's HSE06 repeated 172 sums of the two relaxation energies to 0.3% of their mean in the wider gaps, and to 0.5% in the narrower. In one more it ended in another electronic state, and was 55% higher. A barrier that rests on an extended curve is rough. Searching 61 defects again, with three times the random moves, found a lower state at 7 of their 183 stable charges (4%).", "definitions": "Q is the mass-weighted distance along the straight line from the higher charge's minimum (x = 0) to the lower's (x = 1). A charge's relaxation energy is its energy at the other's structure above its own minimum. Its phonon energy is from the cell's curvature along Q about that minimum, and its Huang–Rhys factor counts the phonons in its relaxation. A barrier on the curves is the least classical energy at which the two states meet, with the carrier at its band's edge. Tunnelling or a crossing off the line can make a real activation energy far lower, and a repulsive centre's field adds to it. Marcus's is (released − λ)²/4λ, for the mean relaxation energy λ, where the two are within twofold. A capture is inverted if it releases more than the final charge's relaxation energy. Light's energies are vertical ones, between the level and that band's edge. They're given where they lie in the gap and both charges keep the carrier on the defect, and don't show that it glows. A width is at half height, for a Gaussian. It takes one vibration along the line for all those in the cell, and so is narrower than they would give wherever soft and stiff ones both take part. A cross-section is for direct capture by many phonons alone, into one final structure, and is the coefficient over √(3kT/m), with the density-of-states mass. It leaves out capture through excited or hydrogen-like states, other vibrations, Auger capture and light, so a real one can be far larger. The carrier is taken to be in its band, though many oxides trap holes by themselves. A host's atom between the sites, with an empty site beside it, has sometimes just swung aside by about 1 Å, with its bonds whole. A small v is a vacancy.", "band_gap_eV": {"HSE06": 5.59, "DD-r²SCAN": 6.65, "HISS": 6.62, "r²SCAN": 4.91}, "level_above_valence_band_eV": {"HSE06": 1.23, "DD-r²SCAN": 1.76, "HISS": 1.69, "r²SCAN": 0.78}, "distance_between_the_minima_u½Å": {"HSE06": 1.22, "DD-r²SCAN": 1.27, "HISS": 1.31, "r²SCAN": 1.01}, "longest_move_of_an_atom_Å": {"HSE06": 0.27, "DD-r²SCAN": 0.28, "HISS": 0.29, "r²SCAN": 0.22}, "part_of_each_relaxation_energy_from_ions_beyond_the_cell_eV": 0.2, "states": [{"charge": 0, "net_spin_μB": 1, "structure_in_HSE06": "One O lies on a 4-fold site of N, with 3 Al at 1.86 to 1.88 Å and 1 Li at 2.03 Å. One Li lies on a 4-fold site of Al, with 3 N at 1.93 to 2.36 Å and 1 O at 2.03 Å. Those two atoms are 2.03 Å apart.", "relaxation_energy_eV": {"HSE06": 0.71, "DD-r²SCAN": 0.85, "HISS": 0.96, "r²SCAN": 0.5}, "phonon_energy_meV": {"HSE06": 56, "DD-r²SCAN": 59, "HISS": 60, "r²SCAN": 52}, "Huang_Rhys_factor": {"HSE06": 11.0, "DD-r²SCAN": 13.0, "HISS": 14.0, "r²SCAN": 7.6}}, {"charge": -1, "net_spin_μB": 0, "structure_in_HSE06": "One O lies on a 4-fold site of N, with 3 Al at 1.85 to 1.86 Å and 1 Li at 2.18 Å. One Li lies on a 4-fold site of Al, with 3 N at 1.98 to 2.01 Å and 1 O at 2.18 Å. Those two atoms are 2.18 Å apart.", "relaxation_energy_eV": {"HSE06": 0.92, "DD-r²SCAN": 1.01, "HISS": 1.07, "r²SCAN": 0.71}, "phonon_energy_meV": {"HSE06": 68, "DD-r²SCAN": 69, "HISS": 69, "r²SCAN": 68}, "Huang_Rhys_factor": {"HSE06": 12.0, "DD-r²SCAN": 13.0, "HISS": 14.0, "r²SCAN": 9.4}}], "electron_capture": {"reaction": "Li_Al–O_N(0) + e⁻ → Li_Al–O_N(-1)", "centre": "neutral", "energy_released_eV": {"HSE06": 4.37, "DD-r²SCAN": 4.88, "HISS": 4.93, "r²SCAN": 4.13}, "barrier_on_the_curves_eV": {"HSE06": "over 2.5", "DD-r²SCAN": "over 2.5", "HISS": "over 2.5", "r²SCAN": "over 2.5"}, "Marcus's_barrier_eV": {"HSE06": "over 2.5", "DD-r²SCAN": "over 2.5", "HISS": "over 2.5", "r²SCAN": "over 2.5"}, "emitted_light_eV": {"HSE06": 3.45, "DD-r²SCAN": 3.88, "HISS": 3.86, "r²SCAN": 3.41}, "its_width_at_0_K_eV": {"HSE06": 0.62, "DD-r²SCAN": 0.64, "HISS": 0.65, "r²SCAN": 0.58}, "absorbed_light_that_frees_the_carrier_eV": {"HSE06": 5.08, "DD-r²SCAN": 5.74, "HISS": 5.88, "r²SCAN": 4.63}, "doubts_on_the_cross_section": "In HSE06 the capture releases over three times its relaxation energy, where one vibration gives far too little, and other routes usually take over.", "direct_multiphonon_cross_section_at_300_K_cm²": {"HSE06": "under 1e-24", "DD-r²SCAN": "under 1e-24", "HISS": "under 1e-24", "r²SCAN": "under 1e-24"}, "in_HSE06": {"coupling_eV_per_u½Å": 0.014, "coupling_taken_at": "Li_Al–O_N(-1)", "Sommerfeld_factor_at_300_K": 1.0}}, "hole_capture": {"reaction": "Li_Al–O_N(-1) + h⁺ → Li_Al–O_N(0)", "centre": "attractive", "energy_released_eV": {"HSE06": 1.23, "DD-r²SCAN": 1.76, "HISS": 1.69, "r²SCAN": 0.78}, "barrier_rests_on_an_extended_curve_in": "HSE06, DD-r²SCAN, HISS and r²SCAN", "barrier_on_the_curves_eV": {"r²SCAN": 0.06}, "Marcus's_barrier_eV": {"HSE06": 0.05, "DD-r²SCAN": 0.19, "HISS": 0.11, "r²SCAN": 0.01}, "emitted_light_eV": {"HSE06": 0.51, "DD-r²SCAN": 0.91, "HISS": 0.74, "r²SCAN": 0.28}, "its_width_at_0_K_eV": {"DD-r²SCAN": 0.53, "HISS": 0.59}, "absorbed_light_that_frees_the_carrier_eV": {"HSE06": 2.15, "DD-r²SCAN": 2.77, "HISS": 2.76, "r²SCAN": 1.49}, "doubts_on_the_cross_section": "With the coupling at Li_Al–O_N(-1) instead, HSE06 gives 2.1e-14 cm². A value over 2.7e-14 cm² passes what s-wave scattering allows at 300 K, so it only shows that the capture is very fast.", "direct_multiphonon_cross_section_at_300_K_cm²": {"HSE06": 2.6e-13, "DD-r²SCAN": 1.3e-14, "HISS": 1.1e-13, "r²SCAN": 7.7e-13}, "its_range_among_the_hybrids_in_decades": 1.3, "in_HSE06": {"coupling_eV_per_u½Å": 0.18, "coupling_taken_at": "Li_Al–O_N(0)", "Sommerfeld_factor_at_300_K": 16.0, "coefficient_at_300_K_cm³_per_s": 2.4e-06, "cross_section_cm²": {"150 K": 4.6e-13, "450 K": 2.1e-13}, "its_activation_energy_near_300_K_eV": -0.02}}, "agreement_between_methods": {"the_level_lies": {"in the gap's lower half": "HSE06, DD-r²SCAN, HISS and r²SCAN"}, "the_lower_barrier_on_the_curves_is": {"the hole's": "HSE06, DD-r²SCAN, HISS and r²SCAN"}, "the_electron's_capture_is": {"inverted": "HSE06, DD-r²SCAN, HISS and r²SCAN"}, "the_hole's_capture_is": {"inverted": "HSE06, DD-r²SCAN, HISS and r²SCAN"}, "range_of_λ_among_the_hybrids_as_percent_of_its_mean": 21}, "atoms_in_HSE06": {"orbital_that_takes_the_carrier": "By Löwdin's projections at x = 0.5 and one k-point, which can make like atoms differ, it has 60% on N3 (mostly p), 7% on N2 (mostly p) and 7% on N1 (mostly p), and 4% on the half of the atoms that is furthest from the defect.", "bonds_and_near_distances_that_change_most_Å_from_0_to_-1": ["N3–Li1 2.356 → 2.011", "O1–Li1 2.033 → 2.184", "N3–Al4 1.889 → 1.815", "N3–Al5 1.891 → 1.828", "Al6–N3 1.890 → 1.827", "N1–Li1 1.925 → 1.980"], "columns": "atom | place at x = 0, in Å from the defect's middle | move to x = 1, in Å | moments at x = 0 and 1, in μB | Bader charges likewise", "nearest_atoms": ["O1 | -0.86 -0.50 -0.22 | -0.01 -0.01 -0.01 | 0.00 0.00 | -1.76 -1.76", "Li1 | 0.86 0.50 0.22 | 0.06 0.03 0.26 | 0.02 0.00 | 0.87 0.87", "Al1 | -2.29 0.50 0.43 | 0.01 0.00 0.01 | 0.00 0.00 | 2.50 2.50", "Al2 | -0.72 -2.23 0.43 | 0.00 0.01 0.01 | 0.00 0.00 | 2.50 2.50", "Al3 | -0.72 -0.41 -2.09 | 0.01 0.01 0.02 | 0.00 0.00 | 2.50 2.50", "N1 | 2.48 -0.47 -0.15 | 0.01 0.00 -0.02 | 0.04 0.00 | -2.42 -2.45", "N2 | 0.84 2.39 -0.15 | 0.01 0.01 -0.02 | 0.04 0.00 | -2.42 -2.45", "N3 | 0.85 0.49 2.57 | -0.01 -0.01 -0.09 | 0.65 0.00 | -1.84 -2.45", "Al4 | -0.75 -0.43 2.96 | 0.07 0.04 -0.01 | 0.03 0.00 | 2.48 2.48", "Al5 | 0.85 2.35 2.92 | 0.00 -0.09 0.00 | 0.02 0.00 | 2.48 2.48", "Al6 | 2.46 -0.44 2.92 | -0.08 0.04 0.00 | 0.02 0.00 | 2.48 2.48"]}, "curves_in_HSE06": {"columns": "x | Q in u½Å | the cell's energy in eV above its own minimum, of Li_Al–O_N(0) | of Li_Al–O_N(-1). Brackets mark a point that the curve leaves out, as one charge's electrons are changing their state there or before it, and a dash one that wasn't obtained.", "points": ["-2.17 | -2.64 | 2.599 | 6.071", "-1.58 | -1.93 | 1.397 | 4.200", "-1.03 | -1.26 | 0.598 | 2.709", "-0.50 | -0.61 | 0.142 | 1.548", "0.00 | 0.00 | 0.000 | 0.720", "0.25 | 0.31 | 0.035 | 0.416", "0.50 | 0.61 | 0.137 | 0.190", "0.75 | 0.92 | 0.301 | 0.049", "1.00 | 1.22 | 0.514 | 0.000", "1.43 | 1.74 | (0.814) | 0.158", "1.82 | 2.22 | – | 0.630", "2.19 | 2.67 | – | 1.439", "2.54 | 3.10 | – | 2.651"]}, "host_crystal": {"primitive_cell_Å": ["3.1071 0.0000 0.0000", "-1.5536 2.6908 0.0000", "0.0000 0.0000 4.9789"], "supercell_matrix": [[-4, 0, 0], [1, -2, 2], [2, 5, 0]], "nearest_image_Å": 12.4, "means_over_directions_in_r²SCAN": {"optical_permittivity": 4.24, "static_permittivity": 8.23, "mean_longitudinal_optical_phonon_meV": 113}, "masses_of_one_band_and_valley_in_HSE06": {"electron": {"density_of_states": 0.3, "harmonic_mean": 0.3}, "hole": {"density_of_states": 1.6, "harmonic_mean": 0.64}}}, "run_times": ["HSE06 relaxation and search for lower electronic states in our DFT code, 3 runs (160 atoms): 17 to 19 s each on one H100.", "HSE06 in our DFT code: both charges' relaxations, the points of both curves, and the searches for lower electronic states (160 atoms): 120 s on one H100.", "HSE06 relaxation of the perfect supercell, and band edges in the primitive cell, in our DFT code (160 atoms): 10 s on one H200.", "HSE06 electron–phonon couplings with the band edges in our DFT code (160 atoms): 88 s on one H100.", "DD-r²SCAN in our DFT code: both charges' relaxations, the points of both curves, and the searches for lower electronic states (160 atoms): 152 s on one H100.", "DD-r²SCAN relaxation of the perfect supercell, and band edges in the primitive cell, in our DFT code (160 atoms): 15 s on one H200.", "HISS in our DFT code: both charges' relaxations, the points of both curves, and the searches for lower electronic states (160 atoms): 172 s on one H100.", "HISS relaxation of the perfect supercell, and band edges in the primitive cell, in our DFT code (160 atoms): 26 s on one H200.", "r²SCAN in our DFT code: both charges' relaxations, the points of both curves, and the searches for lower electronic states (160 atoms): 421 s on 32 vCPUs (Intel Xeon 6975P-C).", "r²SCAN relaxation of the perfect supercell, and band edges in the primitive cell, in our DFT code (160 atoms): 20 s on one H200."]}